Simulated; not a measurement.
{"material": "A free film of tetragonal (P4₂/nmc) Hf0.5Zr0.5O2 with (110) faces, 6 layers of cations thick, at its crystal's own lattice, with 1 × (NH3 taken up) on each face of the cell", "series": ["A free film of tetragonal (P4₂/nmc) Hf0.5Zr0.5O2 with (110) faces, 6 layers of cations thick, at its crystal's own lattice, with both faces ended alike. What changes is the ending.", "A free film of a compound in the phase tetragonal (P4₂/nmc) with (110) faces, 6 layers of cations thick, at its crystal's own lattice, with 1 × (NH3 taken up) on each face of the cell. What changes is the compound.", "A free film of Hf0.5Zr0.5O2 with faces that come from the fluorite cube's {100}, 6 layers of cations thick, at its crystal's own lattice, with 1 × (NH3 taken up) on each face of the cell. What changes is the phase and its face.", "A free film of tetragonal (P4₂/nmc) Hf0.5Zr0.5O2 with (110) faces, 6 layers of cations thick, at its crystal's own lattice, with n × (NH3 taken up) on each face of the cell. What changes is the number n."], "method": "Plane-wave PAW DFT in VASP 6.6.1, with static nuclei and a 600 eV cutoff, on a neutral periodic film of Hf6Zr6O24H6N2 with 14 Å of vacuum and a dipole correction. It was cut from the crystal's r²SCAN+rVV10 structure (indexed on a cell of 3.580, 3.580 and 5.181 Å at 90.0°, 90.0° and 90.0°), with a face of 5.062 × 5.181 Å at 90.0°. Hf and Zr fill alternate planes, which cross the film. Energies are on a 2×2 k-mesh that is shifted off Γ. Levels are on a 2×2 one with Γ, which can miss a band's edge, and so are HSE06's energies, as differences from r²SCAN+rVV10's. One-shot HSE06 is HSE06's energy and levels on r²SCAN+rVV10's orbitals, without self-consistency. There is no vibrational energy, substrate or electrode. The learned potential PET-MAD, with an electrostatic term of ours, relaxed 555 arrangements of a face on 1 cut of the crystal, with the inside held, and then 48 whole films. It also relaxed 11 starts made from the forms that like films take at another thickness or strain, in a smaller cell or in a like compound, or from its own with Hf and Zr exchanged. With steps from PET-MAD, r²SCAN+rVV10 relaxed 7 structures, and this is the lowest that keeps the phase. The others ended -0.06, +0.08, -1.14, -1.24, -1.26 and -2.19 eV from it. No larger cell was searched, and no other phase unless this film or a like one fell into it. Every atom was free, with no symmetry. The other functionals' values are single points on that structure and on its crystal's. By our own marks, a film keeps its phase if at most a twentieth of its middle layers' bonds break, as few are new, and as vectors they lie within 0.3 Å of the crystal's on average, and keep 40% of the differences between their lengths. A bond that moves by over 1.2 Å counts as broken.", "known_errors": ["r²SCAN+rVV10's adsorption energies of water, with no vibrations, against 10 heats measured on oxides' powders: 39% off on average (our mark is 25%), and 10 are too large in size; the changes between them are 59% off (mark 50%), and 26 of 33 go the right way. This missed our marks.", "r²SCAN+rVV10's adsorption energies of water and ammonia, with no vibrations, against 6 from thermal desorption off single faces of TiO2 and MgO: 24% off on average (our mark is 25%), and 5 are too large in size; the changes between them are 40% off (mark 50%), and 6 of 6 go the right way. This met our marks.", "r²SCAN+rVV10's surface energies with water, against 7 measured on powders: 62% off on average (our mark is 25%), and 0 are too large in size; the changes between them are 92% off (mark 50%), and 13 of 17 go the right way. This missed our marks.", "The crystals' ionisation energies in HSE06, one-shot or self-consistent, against 9 from photoemission on oxides and GaN: 7% off on average (our mark is 10%), and 3 are too large in size; the changes between them are 71% off (mark 50%), and 24 of 27 go the right way. This missed our marks.", "A search with twice the effort, from another seed, found a lower form, by over 0.02 J/m², in 3 of 34 films with an ending or moved ions that keep their phase. The largest gain was 0.09 J/m², or 8% of their mean surface energy.", "The records give the forms so found, but a film with no such start may have missed as much.", "With hydrogen on the faces, the levels depend on which of several nearly tied arrangements is lowest. In 33 of our first 94 watered films with several forms, those within 0.1 eV of each other differed by over 0.5 eV in the vacuum's step, and by up to 1.9 eV, or 30% of an ionisation energy.", "In PBEsol, Quantum ESPRESSO's energies for each area differ from VASP's by 1.1% on average, in 82 of our bare films.", "On average over the 306 of our bare Hf0.5Zr0.5O2 films that had both, one-shot HSE06 differs from self-consistent HSE06 by 0.2% in the energy for each area, +0.05 eV (+0.6%) in the ionisation energy and +0.13 eV (+2.4%) in the gap."], "doubts": ["Some of these results are doubtful; see the notes after them."], "thickness_at_the_crystal's_density_nm": 1.52, "r²SCAN+rVV10_phase": "Of the 48 bonds that its middle has as cut, it has broken 0, and it has made 0 new. As vectors they lie 0.16 Å from the crystal's, and have 94% of the differences between their lengths. The coordination there is 6.5. So it keeps its phase. It is only metastable, as another film that was found lies 2.19 eV a cell (183 meV per cation) lower in r²SCAN+rVV10, at the same lattice. Of the 48 bonds that that one's middle has as cut, it has broken 6, and it has made 0 new. As vectors they lie 0.73 Å from the crystal's, and have 45% of the differences between their lengths. The coordination there is 6.7. So it has left its phase, as it was cut. Of the compound's crystals that we calculated, each turned and strained to fit, the nearest to its middle is monoclinic (P2₁/c), with the atoms a root-mean-square 0.12 Å off, and the next is non-polar orthorhombic (Pbcn), at 0.35 Å.", "energies": {"about": "The film's energy over that of its crystal and the gases, for the area of its two faces, so it's their mean. The cell takes up 2 NH3, as free molecules at 0 K.", "surface_energy_J_per_m2": {"r²SCAN+rVV10": 1.359, "r²SCAN": 1.218, "PBEsol": 1.112, "LDA": 1.088, "one-shot HSE06": 1.181, "HSE06": 1.175, "spread_as_percent_of_the_main_value": 20}, "the_compound's_usual_phase": "monoclinic (P2₁/c)", "the_film's_energy_over_that_phase's_crystal_and_the_gases_meV_per_cation": {"r²SCAN+rVV10": 465.7, "r²SCAN": 446.5, "PBEsol": 410.0, "LDA": 381.4, "one-shot HSE06": 448.1, "HSE06": 445.5}, "its_own_crystal's_part_of_that_meV_per_cation": {"r²SCAN+rVV10": 94.9, "r²SCAN": 114.1, "PBEsol": 106.6, "LDA": 84.7, "one-shot HSE06": 125.9, "HSE06": 124.8}, "coverage": "3.81 × (NH3 taken up) per nm²", "energy_of_the_change_from_the_bare_film_eV": {"for": "each (NH3 taken up)", "r²SCAN+rVV10": -1.364, "r²SCAN": -1.148, "PBEsol": -1.228, "LDA": -1.802, "one-shot HSE06": -1.034, "HSE06": -1.04, "methods_agree_on_the_sign": "yes"}}, "r²SCAN+rVV10_stress": {"about": "The film's stress beyond its crystal's, as the mean of its two faces. It's positive where a face would shrink, and x is along the cell's first axis.", "surface_stress_N_per_m": {"xx": -1.22, "yy": 0.01, "xy": 0.0}}, "levels_eV": {"the_top's_vacuum_over_the_bottom's": {"r²SCAN+rVV10": 0.0, "r²SCAN": 0.0, "PBEsol": 0.0, "LDA": 0.0, "HSE06": 0.0}, "about_the_edges": "Against the vacuum beside each face. The film's own edges are its last filled and first empty levels, wherever in the film they lie. The crystal's edges are those of the bulk, placed by the mean potential at the middle layers' cations, so they leave out surface states and confinement.", "the_film's_own_edges": {"r²SCAN+rVV10": {"top": {"ionisation_energy": 6.28, "electron_affinity": 2.14}, "bottom": {"ionisation_energy": 6.28, "electron_affinity": 2.14}, "gap": 4.14}, "one-shot HSE06": {"top": {"ionisation_energy": 7.01, "electron_affinity": 1.63}, "bottom": {"ionisation_energy": 7.01, "electron_affinity": 1.63}, "gap": 5.38}, "HSE06": {"top": {"ionisation_energy": 6.97, "electron_affinity": 1.71}, "bottom": {"ionisation_energy": 6.97, "electron_affinity": 1.72}, "gap": 5.26}}, "the_crystal's_edges": {"r²SCAN+rVV10": {"top": {"ionisation_energy": 6.71, "electron_affinity": 1.9}, "bottom": {"ionisation_energy": 6.71, "electron_affinity": 1.9}, "gap": 4.81}, "one-shot HSE06": {"top": {"ionisation_energy": 7.42, "electron_affinity": 1.39}, "bottom": {"ionisation_energy": 7.42, "electron_affinity": 1.39}, "gap": 6.03}, "HSE06": {"top": {"ionisation_energy": 7.41, "electron_affinity": 1.48}, "bottom": {"ionisation_energy": 7.41, "electron_affinity": 1.48}, "gap": 5.94}}, "change_in_the_crystal's_ionisation_energy_from_the_bare_film_as_the_faces'_mean": {"r²SCAN+rVV10": -1.46, "one-shot HSE06": -1.45, "HSE06": -1.48, "methods_agree_on_the_sign": "yes"}}, "r²SCAN+rVV10_structure": {"about": "Coordinations are Hoppe's effective ones, with their weighted bond lengths. An anion's charge is Bader's, with its hydrogens'. A face's anions are those down to 1.2 Å under its outer layer of cations.", "space_group_within_0.05_A": "P2_1", "its_cut_leaves_two_like_faces": true, "the_crystal": {"coordination": 6.7, "bond_A": 2.15, "bader_charge_e": 2.68, "anions": ["8 O on 4 cations at 2.22 Å, -1.34 e"]}, "layers_of_cations_from_the_top": {"coordination": [6.2, 6.9, 6.5, 6.5, 6.9, 6.2], "bond_A": [2.129, 2.163, 2.134, 2.135, 2.162, 2.129], "bader_charge_e": [2.62, 2.67, 2.67, 2.67, 2.67, 2.62]}, "spacings_between_them_A": [2.57, 2.502, 2.594, 2.503, 2.569], "their_changes_from_the_crystal's_percent": [1.5, -1.1, 2.5, -1.1, 1.5], "each_face's_anions_and_any_foreign_ones_inside": {"top": ["1 NH2 on 2 cations at 2.32 Å, -0.63 e", "1 O on 2 cations at 2.01 Å, -1.26 e", "1 O on 3 cations at 2.12 Å, -1.34 e", "1 OH on 2 cations at 2.12 Å, -0.67 e"], "bottom": ["1 NH2 on 2 cations at 2.32 Å, -0.63 e", "1 O on 2 cations at 2.01 Å, -1.26 e", "1 O on 3 cations at 2.12 Å, -1.34 e", "1 OH on 2 cations at 2.12 Å, -0.67 e"]}, "cell_A": [[5.062, 0.0, 0.0], [0.0, 5.181, 0.0], [0.0, 0.0, 31.0]], "fractional_positions": {"H": "0.7510 0.8311 0.7742; 0.9705 0.4979 0.7599; 0.5793 0.0390 0.7480; 0.0785 0.9716 0.2521; 0.4701 0.5124 0.2402; 0.2500 0.1794 0.2258", "O": "0.8361 0.4080 0.7441; 0.3183 0.3075 0.7395; 0.2965 0.8550 0.6799; 0.7501 0.2680 0.6659; 0.2569 0.3501 0.6584; 0.7733 0.7653 0.6579; 0.2467 0.7420 0.5885; 0.7314 0.3114 0.5815; 0.2375 0.2350 0.5802; 0.7314 0.8174 0.5787; 0.2553 0.8158 0.5046; 0.7454 0.6844 0.5001; 0.2459 0.3246 0.4999; 0.7557 0.1930 0.4954; 0.2314 0.1919 0.4213; 0.7379 0.7748 0.4198; 0.2317 0.6980 0.4185; 0.7468 0.2679 0.4115; 0.2729 0.2451 0.3421; 0.7565 0.6603 0.3416; 0.2498 0.7424 0.3342; 0.7959 0.1556 0.3202; 0.8180 0.7035 0.2605; 0.3360 0.6024 0.2560", "N": "0.7047 0.8855 0.7435; 0.2040 0.1251 0.2565", "Zr": "0.0400 0.1185 0.7071; 0.4987 0.0312 0.6254; 0.9932 0.0219 0.5408; 0.4932 0.9872 0.4592; 0.9985 0.9791 0.3746; 0.5395 0.8922 0.2930", "Hf": "0.5392 0.5552 0.7039; 0.9753 0.5210 0.6198; 0.4724 0.5311 0.5429; 0.9726 0.4783 0.4571; 0.4755 0.4888 0.3802; 0.0386 0.4554 0.2961"}}, "notes_on_the_results": {"doubts": ["Any faces with which it leaves its phase are passed over, so its faces needn't be those that it has at other thicknesses.", "The bare film that its change counts from is only metastable, 0.64 J/m² over one that has left the phase, in r²SCAN+rVV10.", "No barrier towards the lower film was calculated, so this one may only rest on a shoulder on the way there."]}, "run_times": ["a crystal's r²SCAN+rVV10 relaxation in VASP, with steps from PET-MAD, 5 runs (12 to 24 atoms): 246 to 776 s each on 16 vCPUs (AMD EPYC, Intel Xeon).", "a search of the faces with the learned potential PET-MAD, 5 runs (36 to 44 atoms): 218 to 543 s each on 16 vCPUs (AMD EPYC, Intel Xeon).", "a film's r²SCAN+rVV10 relaxation in VASP, with steps from PET-MAD, 12 runs (36 to 44 atoms): 403 to 2,195 s each on 16 vCPUs (AMD EPYC, Intel Xeon).", "relaxations with the learned potential PET-MAD, 7 runs (36 to 44 atoms): 32 to 92 s each on 8 vCPUs (AMD EPYC, Intel Xeon).", "a film's single points in VASP, in r²SCAN+rVV10, r²SCAN, PBEsol and the LDA, with Bader's charges by critic2, 2 runs (36 to 44 atoms): 572 to 705 s each on 16 vCPUs (AMD EPYC).", "a film's one-shot HSE06 single point in VASP, after one in r²SCAN+rVV10, 2 runs (36 to 44 atoms): 319 to 360 s each on 16 vCPUs (AMD EPYC, Intel Xeon).", "a film's HSE06 single point in VASP, after one in r²SCAN+rVV10, 2 runs (36 to 44 atoms): 2,442 to 3,234 s each on 32 vCPUs (AMD EPYC, Intel Xeon).", "a crystal's single points in VASP, in r²SCAN+rVV10, r²SCAN, PBEsol and the LDA, with Bader's charges by critic2 (12 atoms): 136 s on 8 vCPUs (Intel Xeon).", "a crystal's one-shot HSE06 single point in VASP, after one in r²SCAN+rVV10, 3 runs (12 atoms): 97 to 210 s each on 8 vCPUs (AMD EPYC).", "a crystal's HSE06 single point in VASP, after one in r²SCAN+rVV10 (12 atoms): 750 s on 16 vCPUs (AMD EPYC).", "a crystal's single points in VASP, in r²SCAN+rVV10, r²SCAN, PBEsol and the LDA, with Bader's charges by critic2, 2 runs (12 atoms): 192 to 322 s each on 16 vCPUs (AMD EPYC).", "a crystal's HSE06 single point in VASP, after one in r²SCAN+rVV10, 2 runs (12 atoms): 929 to 1,123 s each on 32 vCPUs (AMD EPYC).", "a molecule's r²SCAN+rVV10 relaxation in VASP, and its single points in the other functionals (4 atoms): 344 s on 16 vCPUs (Intel Xeon)."]}